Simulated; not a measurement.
{"series": "A free film of a compound in the phase polar orthorhombic (Pca2₁) with (110) faces, 12 layers of cations thick, at its crystal's own lattice, bare", "what_changes": "the compound", "about": "These values are gathered from the members' own records, and the series may have further members that aren't given here. A pair of members is compared in the methods that have both. The methods disagree on it if two put it in opposite orders, each by more than any stated margin, and it's otherwise too close to tell if one is within that margin. Signs are counted likewise. A percentage is null where the mean size is within the margin. Agreement between methods doesn't show that they're right.", "quantities": [{"quantity": "the mean surface energy of its two faces, in J/m²", "methods_and_checks": ["Single points, in VASP unless another code is named, on r²SCAN+rVV10 structures that the learned potential PET-MAD searched, at 0 K with static nuclei. One-shot HSE06 is HSE06's energy and levels on r²SCAN+rVV10's orbitals, without self-consistency. r²SCAN+rVV10's bare surface energies, as means over Wulff shapes, against 17 measured on oxides, nearly all by calorimetry on powders: 28% off on average (our mark is 25%), and 7 are too large in size; the changes between them are 79% off (mark 50%), and 37 of 49 go the right way. This missed our marks. The measurements disagree too: monoclinic ZrO2 has 3.45 J/m² by its heat of solution (Radha et al., 2009), and 1.93 by that of adsorbing water (Drazin and Castro, 2015). r²SCAN+rVV10's shifts of the outer atoms, against 18 from diffraction on TiO2, Al2O3, MgO and ZnO: 64% off on average (our mark is 40%), and 12 are too large in size; 16 of 18 have the right sign. This missed our marks. A search with twice the effort, from another seed, found a lower form, by over 0.02 J/m², in 0 of 40 bare films that keep their phase. The largest gain was 0.00 J/m², or 0% of their mean surface energy. The records give the forms so found, but a film with no such start may have missed as much."], "members": [{"member": "HfO2", "r²SCAN+rVV10": 2.078, "r²SCAN": 1.825, "PBEsol": 1.685, "LDA": 1.878, "one-shot HSE06": 1.673}, {"member": "ZrO2", "r²SCAN+rVV10": 1.889, "r²SCAN": 1.656, "PBEsol": 1.53, "LDA": 1.726, "one-shot HSE06": 1.533}, {"member": "Hf0.5Zr0.5O2", "r²SCAN+rVV10": 1.967, "r²SCAN": 1.725, "PBEsol": 1.594, "LDA": 1.787, "one-shot HSE06": 1.594}], "agreement": {"margin": 0.02, "all methods": {"on_each_member's_sign": {"agree": 3, "disagree": 0}, "on_each_pair's_order": {"agree": 3, "disagree": 0}}, "r²SCAN against r²SCAN+rVV10": {"on_each_member's_sign": {"agree": 3, "disagree": 0}, "on_each_pair's_order": {"agree": 3, "disagree": 0}, "mean_difference": -0.243, "mean_absolute_difference_as_percent_of_the_mean_size": 12.3, "mean_absolute_difference_in_changes_between_members_as_percent_of_their_mean_size": 10.6}, "PBEsol against r²SCAN+rVV10": {"on_each_member's_sign": {"agree": 3, "disagree": 0}, "on_each_pair's_order": {"agree": 3, "disagree": 0}, "mean_difference": -0.375, "mean_absolute_difference_as_percent_of_the_mean_size": 19.0, "mean_absolute_difference_in_changes_between_members_as_percent_of_their_mean_size": 18.0}, "LDA against r²SCAN+rVV10": {"on_each_member's_sign": {"agree": 3, "disagree": 0}, "on_each_pair's_order": {"agree": 3, "disagree": 0}, "mean_difference": -0.181, "mean_absolute_difference_as_percent_of_the_mean_size": 9.2, "mean_absolute_difference_in_changes_between_members_as_percent_of_their_mean_size": 19.6}, "one-shot HSE06 against r²SCAN+rVV10": {"on_each_member's_sign": {"agree": 3, "disagree": 0}, "on_each_pair's_order": {"agree": 3, "disagree": 0}, "mean_difference": -0.378, "mean_absolute_difference_as_percent_of_the_mean_size": 19.1, "mean_absolute_difference_in_changes_between_members_as_percent_of_their_mean_size": 25.9}}}, {"quantity": "the film's energy over the compound's usual crystal, in meV per cation", "methods_and_checks": ["Single points, in VASP unless another code is named, on r²SCAN+rVV10 structures that the learned potential PET-MAD searched, at 0 K with static nuclei. One-shot HSE06 is HSE06's energy and levels on r²SCAN+rVV10's orbitals, without self-consistency. r²SCAN+rVV10's bare surface energies, as means over Wulff shapes, against 17 measured on oxides, nearly all by calorimetry on powders: 28% off on average (our mark is 25%), and 7 are too large in size; the changes between them are 79% off (mark 50%), and 37 of 49 go the right way. This missed our marks. The measurements disagree too: monoclinic ZrO2 has 3.45 J/m² by its heat of solution (Radha et al., 2009), and 1.93 by that of adsorbing water (Drazin and Castro, 2015). r²SCAN+rVV10's shifts of the outer atoms, against 18 from diffraction on TiO2, Al2O3, MgO and ZnO: 64% off on average (our mark is 40%), and 12 are too large in size; 16 of 18 have the right sign. This missed our marks. A search with twice the effort, from another seed, found a lower form, by over 0.02 J/m², in 0 of 40 bare films that keep their phase. The largest gain was 0.00 J/m², or 0% of their mean surface energy. The records give the forms so found, but a film with no such start may have missed as much."], "members": [{"member": "HfO2", "r²SCAN+rVV10": 439.0, "r²SCAN": 407.9, "PBEsol": 379.7, "LDA": 405.0, "one-shot HSE06": 389.4}, {"member": "ZrO2", "r²SCAN+rVV10": 399.9, "r²SCAN": 370.1, "PBEsol": 348.0, "LDA": 373.8, "one-shot HSE06": 358.8}, {"member": "Hf0.5Zr0.5O2", "r²SCAN+rVV10": 415.9, "r²SCAN": 385.7, "PBEsol": 361.0, "LDA": 386.0, "one-shot HSE06": 371.9}], "agreement": {"margin": 3.0, "all methods": {"on_each_member's_sign": {"agree": 3, "disagree": 0}, "on_each_pair's_order": {"agree": 3, "disagree": 0}}, "r²SCAN against r²SCAN+rVV10": {"on_each_member's_sign": {"agree": 3, "disagree": 0}, "on_each_pair's_order": {"agree": 3, "disagree": 0}, "mean_difference": -30.4, "mean_absolute_difference_as_percent_of_the_mean_size": 7.3, "mean_absolute_difference_in_changes_between_members_as_percent_of_their_mean_size": 3.3}, "PBEsol against r²SCAN+rVV10": {"on_each_member's_sign": {"agree": 3, "disagree": 0}, "on_each_pair's_order": {"agree": 3, "disagree": 0}, "mean_difference": -55.4, "mean_absolute_difference_as_percent_of_the_mean_size": 13.2, "mean_absolute_difference_in_changes_between_members_as_percent_of_their_mean_size": 18.9}, "LDA against r²SCAN+rVV10": {"on_each_member's_sign": {"agree": 3, "disagree": 0}, "on_each_pair's_order": {"agree": 3, "disagree": 0}, "mean_difference": -30.0, "mean_absolute_difference_as_percent_of_the_mean_size": 7.2, "mean_absolute_difference_in_changes_between_members_as_percent_of_their_mean_size": 20.2}, "one-shot HSE06 against r²SCAN+rVV10": {"on_each_member's_sign": {"agree": 3, "disagree": 0}, "on_each_pair's_order": {"agree": 3, "disagree": 0}, "mean_difference": -44.9, "mean_absolute_difference_as_percent_of_the_mean_size": 10.7, "mean_absolute_difference_in_changes_between_members_as_percent_of_their_mean_size": 21.7}}}, {"quantity": "the film's gap, in eV", "methods_and_checks": ["Single points, in VASP unless another code is named, on r²SCAN+rVV10 structures that the learned potential PET-MAD searched, at 0 K with static nuclei. One-shot HSE06 is HSE06's energy and levels on r²SCAN+rVV10's orbitals, without self-consistency. The crystals' ionisation energies in HSE06, one-shot or self-consistent, against 9 from photoemission on oxides and GaN: 7% off on average (our mark is 10%), and 3 are too large in size; the changes between them are 71% off (mark 50%), and 24 of 27 go the right way. This missed our marks. A search with twice the effort, from another seed, found a lower form, by over 0.02 J/m², in 0 of 40 bare films that keep their phase. The largest gain was 0.00 J/m², or 0% of their mean surface energy. The records give the forms so found, but a film with no such start may have missed as much. One-shot gaps are wider than self-consistent ones by 10% in TiO2, 32% in CeO2, and within 5% of them in our other compounds that had both."], "members": [{"member": "HfO2", "r²SCAN+rVV10": 4.25, "one-shot HSE06": 5.22}, {"member": "ZrO2", "r²SCAN+rVV10": 3.98, "one-shot HSE06": 5.17}, {"member": "Hf0.5Zr0.5O2", "r²SCAN+rVV10": 4.01, "one-shot HSE06": 5.21}], "agreement": {"margin": 0.05, "one-shot HSE06 against r²SCAN+rVV10": {"on_each_member's_sign": {"agree": 3, "disagree": 0}, "on_each_pair's_order": {"agree": 0, "disagree": 0, "too_close_to_tell": 3}, "mean_difference": 1.12, "mean_absolute_difference_as_percent_of_the_mean_size": 27.5, "mean_absolute_difference_in_changes_between_members_as_percent_of_their_mean_size": 85.2}}}, {"quantity": "the crystal's ionisation energy through the film's faces, as their mean, in eV", "methods_and_checks": ["Single points, in VASP unless another code is named, on r²SCAN+rVV10 structures that the learned potential PET-MAD searched, at 0 K with static nuclei. One-shot HSE06 is HSE06's energy and levels on r²SCAN+rVV10's orbitals, without self-consistency. The crystals' ionisation energies in HSE06, one-shot or self-consistent, against 9 from photoemission on oxides and GaN: 7% off on average (our mark is 10%), and 3 are too large in size; the changes between them are 71% off (mark 50%), and 24 of 27 go the right way. This missed our marks. A search with twice the effort, from another seed, found a lower form, by over 0.02 J/m², in 0 of 40 bare films that keep their phase. The largest gain was 0.00 J/m², or 0% of their mean surface energy. The records give the forms so found, but a film with no such start may have missed as much. One-shot gaps are wider than self-consistent ones by 10% in TiO2, 32% in CeO2, and within 5% of them in our other compounds that had both."], "members": [{"member": "HfO2", "r²SCAN+rVV10": 6.26, "one-shot HSE06": 7.01}, {"member": "ZrO2", "r²SCAN+rVV10": 6.11, "one-shot HSE06": 6.86}, {"member": "Hf0.5Zr0.5O2", "r²SCAN+rVV10": 6.16, "one-shot HSE06": 6.91}], "agreement": {"margin": 0.05, "one-shot HSE06 against r²SCAN+rVV10": {"on_each_member's_sign": {"agree": 3, "disagree": 0}, "on_each_pair's_order": {"agree": 2, "disagree": 0, "too_close_to_tell": 1}, "mean_difference": 0.75, "mean_absolute_difference_as_percent_of_the_mean_size": 12.1, "mean_absolute_difference_in_changes_between_members_as_percent_of_their_mean_size": 0.0}}}, {"quantity": "the mean surface stress, in N/m", "methods_and_checks": ["Single points, in VASP unless another code is named, on r²SCAN+rVV10 structures that the learned potential PET-MAD searched, at 0 K with static nuclei. One-shot HSE06 is HSE06's energy and levels on r²SCAN+rVV10's orbitals, without self-consistency. It hasn't been checked against measurements. A search with twice the effort, from another seed, found a lower form, by over 0.02 J/m², in 0 of 40 bare films that keep their phase. The largest gain was 0.00 J/m², or 0% of their mean surface energy. The records give the forms so found, but a film with no such start may have missed as much."], "members": [{"member": "HfO2", "r²SCAN+rVV10": -0.89}, {"member": "ZrO2", "r²SCAN+rVV10": -0.72}, {"member": "Hf0.5Zr0.5O2", "r²SCAN+rVV10": -0.9}]}, {"quantity": "the polar shift in the film's middle, as a percentage of the crystal's", "methods_and_checks": ["Single points, in VASP unless another code is named, on r²SCAN+rVV10 structures that the learned potential PET-MAD searched, at 0 K with static nuclei. One-shot HSE06 is HSE06's energy and levels on r²SCAN+rVV10's orbitals, without self-consistency. It hasn't been checked against measurements. A search with twice the effort, from another seed, found a lower form, by over 0.02 J/m², in 0 of 40 bare films that keep their phase. The largest gain was 0.00 J/m², or 0% of their mean surface energy. The records give the forms so found, but a film with no such start may have missed as much."], "members": [{"member": "HfO2", "r²SCAN+rVV10": 100.0}, {"member": "ZrO2", "r²SCAN+rVV10": 100.0}, {"member": "Hf0.5Zr0.5O2", "r²SCAN+rVV10": 100.0}]}]}